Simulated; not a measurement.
{"formula": "K2SO4", "space_group": "Pnma", "property": "the optical frequencies, with the atoms that move in each", "method": {"name": "lattice dynamics at Γ, starting from the crystal as relaxed in PBE0", "program": "our DFT code", "run_in": "PBE0", "as_run": ["Our DFT code calculated the vibrations at Γ by perturbation theory in PBE0, for the relaxed crystal. The force constants come from a coarser k-mesh than usual, and are corrected by the change that r²SCAN shows between the two."], "in_general": "The harmonic frequencies at the zone centre of the primitive cell are calculated in the ground state's own method and magnetic order, for a metal or an insulator. They leave out the longitudinal shift, anharmonicity and the rest of the zone, so they can't show that a crystal is stable. Against 15 or more crystals' measurements, r²SCAN's and HSE06's highest frequency was typically 2 or 3% off, more if soft. Our DFT code gives the force constants, or VASP the forces on displaced atoms, from which our own scripts take them. The scripts impose the crystal's symmetry and the acoustic sum rule, and find the modes."}, "notes": ["Our DFT code calculated the vibrations at Γ by perturbation theory in PBE0, for the relaxed crystal. The force constants come from a coarser k-mesh than usual, and are corrected by the change that r²SCAN shows between the two."], "structure": {"cell": {"a": 7.519, "b": 5.821, "c": 10.165}, "sites": [["K", "4c", 0.0059, 0.25, 0.2029], ["K", "4c", 0.3263, 0.25, 0.9148], ["S", "4c", 0.2699, 0.25, 0.581], ["O", "4c", 0.1985, 0.25, 0.445], ["O", "4c", 0.4653, 0.25, 0.5789], ["O", "8d", 0.2046, 0.0426, 0.6499]], "relaxed_in": "PBE0", "starting_structure": "a measured one from the Crystallography Open Database"}, "values": {"lowest_optical_vibration_at_Γ_in_cm⁻¹": 20, "highest_vibration_at_Γ_without_the_longitudinal_shift_in_cm⁻¹": 1194}, "notes_on_the_results": {"notes": ["Optical vibrations at Γ in cm⁻¹, each with the element that has the largest share of its kinetic energy: 20 (67% O), 40 (59% O), 56 (62% O), 63 (41% O), 64 (86% O), 67 (51% O), 77 (82% O), 79 (55% O), 80 (61% K), 87 (55% O), 91 (90% O), 92 (46% K), 93 (69% K), 93 (54% O), 95 (42% O), 98 (81% K), 101 (77% O), 102 (89% K), 102 (45% O), 106 (68% K), 107 (54% K), 109 (78% O), 112 (77% K), 112 (53% O), 113 (64% K), 113 (71% K), 119 (62% O), 119 (68% K), 124 (69% K), 124 (49% O), 124 (65% K), 125 (61% K), 129 (75% O), 132 (42% O), 132 (56% O), 135 (65% K), 140 (69% K), 144 (52% K), 146 (67% K), 148 (71% K), 149 (66% K), 158 (69% K), 160 (47% K), 171 (93% K), 173 (89% K), 445 (100% O), 446 (100% O), 447 (100% O), 447 (100% O), 451 (100% O), 452 (100% O), 454 (100% O), 454 (100% O), 615 (77% O), 617 (77% O), 617 (76% O), 618 (78% O), 619 (77% O), 620 (79% O), 621 (77% O), 622 (78% O), 624 (77% O), 625 (81% O), 628 (79% O), 634 (80% O), 1006 (99% O), 1006 (99% O), 1007 (100% O), 1007 (100% O), 1112 (55% O), 1122 (55% O), 1124 (55% O), 1126 (55% O), 1128 (55% O), 1130 (55% O), 1130 (55% O), 1151 (56% O), 1172 (56% O), 1174 (55% O), 1184 (55% O), 1194 (54% O). In a polar crystal these are the transverse frequencies.", "Each element's frequency in cm⁻¹, if one of its atoms moved in every primitive cell, all in step, with the other atoms held, as a root mean square over sites and directions: K 120, S 824 and O 615. The root mean square of all the frequencies at Γ, with the three acoustic ones as zero, is 563 cm⁻¹."]}, "run_times": {"this_calculation": ["Our DFT code, PBE0 DFPT Γ-point phonons with their ground state (28 atoms, 12 k-points): 21 min on 32 vCPUs (Intel Xeon).", "Our DFT code, r²SCAN DFPT Γ-point phonons with their ground state, 2 runs (28 atoms): 2.2 min (12 k-points) and 5.0 min (24 k-points) on 16 vCPUs (AMD EPYC).", "Together these used 13 vCPU-hours."]}}